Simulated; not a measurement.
{"formula": "YbPtGa", "space_group": "Pnma", "property": "electric field gradients and quadrupole couplings", "method": {"name": "r²SCAN", "program": "dft", "known_error": "These runs use's own PAW data, which differ from the ground state's."}, "notes": ["The gradients are for atoms at rest. Vzz is the tensor's principal value of largest size. A coupling is the size of eQVzz/h, for the isotope's tabulated quadrupole moment Q (Stone, IAEA, INDC(NDS)-0833, 2021).", "Spin–orbit coupling is left out, which can move the gradients at and beside Yb and Pt. In our tests it moved some heavy elements' by next to nothing, and Bi's in Bi₂Se₃ by over half.", "We haven't compared a gradient at Pt with measurement, so the known error doesn't cover it.", "The remaining notes are on the crystal's structure and ground state.", "r²SCAN binds trivalent Yb too weakly, by about 0.6 eV for each Yb atom beyond its usual error, and divalent YbCl₂ by 0.4, in our tests against measurement. It also puts Yb's filled 4f levels too high, which narrows the gap of a compound of divalent Yb or closes it."], "caution": "Some of these results are doubtful; see the notes after them.", "values": {"sites": {"Yb": {"Vzz_1e21_V_per_m2": null}, "Pt": {"Vzz_1e21_V_per_m2": 23.3, "asymmetry": 0.2, "Vzz_axis": "at 83° to its shortest bond (to Ga)"}, "Ga": {"Vzz_1e21_V_per_m2": 5.88, "asymmetry": 0.46, "isotope": "69Ga", "quadrupole_coupling_size_MHz": 24.3, "highest_NQR_line_MHz": 12.6}}}, "structure": {"cell": {"a": 6.918, "b": 4.364, "c": 7.638}, "sites": [["Yb", "4c", 0.0166, 0.25, 0.1914], ["Pt", "4c", 0.2818, 0.25, 0.8953], ["Ga", "4c", 0.1652, 0.25, 0.5734]], "relaxed_in": "r²SCAN", "starting_structure": "a calculated one from the Materials Project"}, "ground_state": {"method": "r²SCAN", "program": "dft", "energy_above_hull_meV_per_atom": 0, "magnetic_order": "none"}, "notes_on_the_results": {"notes": ["In 10²¹ V/m², Vzz comes out as +6.21 (asymmetry 0.09) at Yb. That isn't given as a value, since the f shell may be partly filled, and this calculation can't be relied on for which of its orbitals are filled.", "By Löwdin's projections in the DFT code, Pt's d orbitals hold 9.00 electrons, and dxy + dx²−y² − (dxz + dyz)/2 − dz² is −0.03, with z along the axis of Vzz. These counts move charge from anions to cations, so they compare only between sites with like neighbours, and to about 0.03 electron. A positive imbalance makes Vzz more positive, but uneven p orbitals, which aren't counted, often outweigh it.", "The gradient at Pt is what is left of large parts that cancel.", "At Ga, a coarser mesh of k-points may change the gradient by up to a quarter, or by 0.04 × 10²¹ V/m² where it is small.", "The remaining notes are on the crystal's structure and ground state.", "Learned potentials relaxed some other structures of this formula and put them higher, and DFT didn't calculate them, so one may still be lower.", "Spin–orbit coupling takes the ground state's density of states at the Fermi level from 0.95 to 1.62 per eV per atom. So large a change may come from a sharp peak, and is then unreliable."]}, "run_times": {"this_property": ["r²SCAN single point with electric field gradients (12 atoms, 840 k-points): 81 s on 4 vCPUs (Intel Xeon).", "r²SCAN single point with electric field gradients on a coarser k-mesh as a check (12 atoms, 400 k-points): 91 s on 4 vCPUs (Intel Xeon).", "r²SCAN single point (12 atoms, 400 k-points): 26 s on 16 vCPUs (AMD EPYC).", "Together these used 18 vCPU-minutes."]}}